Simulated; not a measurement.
{"formula": "CuZn", "space_group": "Pm-3m", "property": "relaxed structure and ground state", "method": {"name": "r²SCAN0", "program": "dft", "in_general": "The crystal is relaxed with density functional theory in a plane-wave PAW code, using r²SCAN0, a hybrid of r²SCAN with a quarter of exact exchange, with spin. DFT starts from a learned potential's guess (PET-MAD or PET-OMat) where that lies near the starting structure, and from the starting structure too where the guess goes far. A few collinear magnetic orders are tried wherever a moment survives, and the relaxation keeps the starting symmetry unless such an order lowers it. All this is at 0 K, for perfectly ordered crystals, without zero-point energy, spin–orbit coupling, a Hubbard U or long-range dispersion forces. Here r²SCAN relaxes each crystal first and searches its magnetic orders. r²SCAN0 then relaxes it again on a coarser k-mesh, and its energy is corrected to the usual mesh by the change that r²SCAN shows between the two. In HSE06, where we tested it, that leaves an error of about 2 meV per atom in an insulator, and up to 20 in a metal. Where both functionals give a crystal no moments and a gap of over 0.15 eV, and r²SCAN shows that the coarser mesh displaces its structure, that is corrected in the same way."}, "notes": ["r²SCAN0 began from r²SCAN's result, and ran on a coarser k-mesh. Its energy is corrected to the usual mesh by the change that r²SCAN shows between the two, which in a metal leaves it uncertain by 5 to 20 meV per atom."], "structure": {"cell": {"a": 2.931}, "sites": [["Cu", "1a", 0, 0, 0], ["Zn", "1b", 0.5, 0.5, 0.5]], "relaxed_in": "r²SCAN0", "starting_structure": "a measured one from the Crystallography Open Database", "before_relaxation": {"space_group": "Pm-3m", "cell": {"a": 2.945}, "sites": [["Cu", "1a", 0, 0, 0], ["Zn", "1b", 0.5, 0.5, 0.5]]}}, "values": {"volume_Å3_per_atom": 12.6, "density_g_per_cm3": 8.5, "formation_energy_eV_per_atom": -0.135, "band_gap_eV": 0.0, "magnetic_order": "none"}, "measured": ["Measured at an unlisted temperature: a = 2.945 Å (Wyckoff, Crystal Structures, volume 1, 1963; COD 9008814). The relaxed volume is 1.4% smaller."], "notes_on_the_results": {"notes": ["Relaxed CuZn: space group Pm-3m, 2 atoms in the primitive cell, 12.60 Å³ per atom, 8.50 g/cm³", "Neighbours: Cu has 8 Zn at 2.54 Å and 6 Cu at 2.93 Å. Zn has 8 Cu at 2.54 Å and 6 Zn at 2.93 Å.", "Formation energy: −0.135 eV per atom, from fcc Cu (space group Fm-3m) and hcp Zn (space group P6_3/mmc).", "Magnetism: no moments. No lower state with moments came from a search in r²SCAN.", "r²SCAN had relaxed the crystal to 12.43 Å³ per atom.", "Band gap (r²SCAN0): none, so it is a metal."]}, "run_times": {"this_calculation": ["r²SCAN single point, 6 runs (2 atoms): from 1 s (2,000 k-points, light settings) to 8 s (2,000 k-points, spin-polarised, light settings) on 4 vCPUs, summing to 29 s.", "r²SCAN relaxation, 2 runs (2 atoms, 4 steps): 6 s (3,456 k-points) and 10 s (8,788 k-points) on 4 vCPUs (AMD EPYC).", "r²SCAN0 relaxation (2 atoms, 2,048 k-points, 4 steps): 94 s on 16 vCPUs (AMD EPYC).", "Together these used 28 vCPU-minutes."]}}